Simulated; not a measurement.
{"formula": "NiAl", "space_group": "Pm-3m", "property": "barrier to an atom's migration", "of": {"atom": "Al", "mechanism": "interstitial", "path": "the easiest"}, "method": {"name": "a search for hops in the learned potential PET-MAD, which gave no path to be calculated in r²SCAN", "program": "UPET 0.3.1 and ASE 3.30", "known_error": "For self-interstitials in our tests, plain r²SCAN was within 0.06 eV of the measured barrier in four pure metals, and 0.8 eV above it in platinum."}, "notes": ["The search ran in the learned potential PET-MAD, in a supercell of 54 atoms that repeats every 8.6 Å, with the crystal's lattice held. The interstitial and its saddles were then relaxed again in a cell of 216 atoms (14.9 Å), whose energies are given.", "Within one search, any second potential only recalculates the energies, with no atom moved, and its figures aren't given here."], "caution": "The crystal's structure or ground state is in some doubt; see the notes after the results.", "values": {"barrier_eV": null}, "structure": {"cell": {"a": 2.863}, "sites": [["Ni", "1a", 0, 0, 0], ["Al", "1b", 0.5, 0.5, 0.5]], "relaxed_in": "r²SCAN", "starting_structure": "a measured one from the Crystallography Open Database"}, "ground_state": {"method": "r²SCAN", "program": "dft", "energy_above_hull_meV_per_atom": 0, "magnetic_order": "none"}, "notes_on_the_results": {"notes": ["No barrier is given, since in the learned potential PET-MAD the extra Al takes a site of Ni and pushes that atom out, which would then move on in its place.", "The interstitial can rest in several forms. The lowest turned up only along one of the paths, and is at (0.00, 0.00, 0.00), with 2 Ni at 2.26 to 2.48 Å and 8 Al at 2.56 to 2.78 Å (2 atoms of Ni have moved up to 2.2 Å). Form A, which is 0.35 eV higher, is a pair of Al atoms 2.21 Å apart that share one Al site. Form B, which is 0.52 eV higher, is at (0.00, 0.23, 0.23), with 3 Ni at 2.02 to 2.32 Å and 6 Al at 2.30 to 2.66 Å (1 atom of Ni has moved 1.1 Å).", "Energies are counted from the interstitial's lowest form. The interstitial's lowest hop is one from form A to form B, in which 2 atoms move together, by 1.10 and 1.01 Å, with its saddle at 0.56 eV. Of 12 candidate hops, 5 were followed to a saddle, and 4 of those proved to be several hops in a row.", "As the potential relaxes them, without DFT, the hops that it followed to a saddle cross the crystal in all three directions at 0.56 eV, which fails a check and may be far off. That figure doesn't count as a value. Every barrier, place, length and energy here, but the perfect crystal's, comes from structures that the learned potential relaxed and DFT didn't.", "The remaining notes are on the crystal's structure and ground state.", "Learned potentials relaxed some other structures of this formula and put them higher, and DFT didn't calculate them, so one may still be lower."]}, "run_times": {"this_property": ["The learned potential PET-MAD, relaxations and nudged elastic bands for an interstitial's hops (55 atoms, at least 5 paths, minima and saddles relaxed again with 217 atoms): 15 min on 16 vCPUs (AMD EPYC)."]}}